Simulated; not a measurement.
{"title": "CCl₄ breaking its C–Cl bond, on bare monoclinic WO₃(001)", "sort": "an etchant's dissociation", "process": "chemical etching, by neutral molecules or atoms in a vacuum, with no ions, light or solvent", "equation": "the surface + CCl₄(g) → CCl₃ (near the surface, with no covalent bond to it) + Cl (on 1 W), where the CCl₃ is held as a cation, with a Bader charge of +0.8", "notation": "A star marks an atom that is bound to the rest of the solid, a dot a dangling bond, and (g) one molecule or atom in the gas.", "surface": "bare monoclinic WO₃(001).", "molecules": ["CCl₄, carbon tetrachloride"], "series": [{"series": "A molecule breaks one of its bonds on a bare surface (the surface: bare monoclinic WO₃(001))", "what_changes": "the etchant", "here": "CCl₄"}, {"series": "A molecule breaks one of its bonds on a bare surface (the etchant: CCl₄)", "what_changes": "the surface and its site", "here": "bare monoclinic WO₃(001)"}], "method": {"slab": "The slab was cut from the bulk crystal, with 4 layers of octahedra, of which the lowest 2 are held. Half of the outer W keep their upright O. Its back is bare and relaxed. For this record DFT relaxed all but the 64 held atoms of the slab's 128 (W₃₂O₉₆), in a periodic cell of 10.42 by 10.42 Å at 90° (1.08 nm²) that is 32.5 Å high.", "dft": "Plane-wave PAW DFT, with a cutoff of 540 eV (around which the plane waves fade out), a 2×2 mesh of k-points shifted from Γ by 0.5 and 0.5 of a step, Gaussian smearing of 0.01 eV and a dipole correction. Each gas is one molecule in a box, at the same cutoff. Structures were converged on r²SCAN+rVV10's own forces, to 0.03 eV/Å unless a doubt says otherwise, by our optimiser, in which a learned potential only chooses the next point. Each energy is then a single point with a search for lower electronic states, magnetic ones included. The values in HSE06-D3(BJ), rev-vdW-DF2 and RPBE are such single points on r²SCAN+rVV10's structures, and not those methods' own minima or saddles. RPBE has no dispersion term, so can put a state that dispersion binds, as it does a large adsorbed molecule, far too high.", "search": "Paths were searched with the potential PET-MAD (PET-MAD-S 1.6, learned from r²SCAN without spin), with D3(BJ) added. From 9 choices of reacting atoms it relaxed 112 poses with the bonds half made, tried to climb from 18 of them to saddles, and drove the bonds from 10 other starts, and found 14 paths, repeats included. 5 of the lowest paths were then tried in DFT. The record gives one that runs downhill from the gas if there is one, and otherwise the lowest, preferring those without side reactions. Each saddle has a negative curvature in DFT, and was followed down on both sides. A lower path, or another reaction altogether, may exist. Any barrier between the gas and the path's start wasn't searched for in DFT. Beside those counts, a second search from 40 new starts, with another learned potential, offered DFT two further paths. The lowest product was sought from poses of the whole gas, and then by 633 relaxations in another learned potential, with the fragments set down at random sites or as in like cases' products. DFT relaxed 4 of the forms that those searches gave. The times that are listed leave out those searches' runs on the potentials.", "zero_point_terms": "They are harmonic, from the vibrations of 13 atoms at and around the reacting bonds, with all the others held.", "warnings": "The optimiser's points go through the program's interface for dynamics, which can warn of a trajectory's energy whenever the search jumps to an unrelated structure. A real change of electronic state at a given structure shows against its single point, and is then listed as a doubt."}, "known_errors": ["This sort of step hasn't been checked against measurements. Where 17 saddles from the same search were set against experiments, mostly for small molecules on silicon and metals, r²SCAN+rVV10's energy from the gas was off by 0.38 eV on average (70% of their mean size), and too low in 16.", "In a random 44 steps with a whole barrier, a harder search from another seed moved that by a mean 0.04 eV (3%), and lowered no highest saddle by over 0.05 eV, but in two it found only a barrier 0.3 or 0.5 eV (5 or 48%) higher. Of eight with a partial or stray path, it lowered one by 1.05 eV (75% of those barriers' mean). Of 11 with no barrier, it gave a saddle in one. ", "Energies are electronic ones, extrapolated to no smearing, with no zero-point, thermal or entropy terms and no spin–orbit coupling. They hold for this slab and coverage, and the slab's size wasn't varied for this case.", "The usual search tries only some starts, at nearby pairs of sites, so for a dissociation it can miss a much easier route, such as an attack from another side or by a farther atom."], "doubts": ["The crystal's relaxed lattice is up to 2.5% from the measured one (Acta Cryst. B 25, 1420), and the slab's W planes lie 3 to 4% further apart than in that relaxed crystal.", "Some of these results are doubtful; see the notes after them."], "reacting_bonds": {"mechanism_searched": "One C–Cl bond parts. The halves were drawn towards open atoms of the surface, but are free to end anywhere, or to part further.", "site_and_mechanism": "with Cl drawn to W and C to O", "bonds_to_break": ["Cl130–C129"], "pairs_that_the_search_drew_together": ["W107–Cl130", "O125–C129"]}, "outcome": "One saddle was found on the path. The lowest product found with no other bond of the gas parted is CCl₃ (on 1 O and 1 W) + Cl (on 1 W).", "values": [{"quantity": "barrier", "definition": "The energy of the saddle less that of the path's start.", "eV": {"r²SCAN+rVV10": 1.21, "HSE06-D3(BJ)": 1.57, "rev-vdW-DF2": 1.14, "RPBE": 1.23}, "agreement": "The slab's 3 methods with dispersion span 0.43 eV, or 36% of r²SCAN+rVV10's value.", "zero_point_term_to_add_eV": {"r²SCAN+rVV10": 0.0}}, {"quantity": "saddle's energy from the gas", "definition": "The energy of the saddle less that of the reactants apart. It's negative where the saddle lies below the gas's level.", "eV": {"r²SCAN+rVV10": 0.64, "HSE06-D3(BJ)": 0.97, "rev-vdW-DF2": 0.73, "RPBE": 1.77}, "agreement": "The slab's 3 methods with dispersion agree on the sign, and span 0.33 eV, or 52% of r²SCAN+rVV10's value. RPBE, without dispersion, has the same sign as r²SCAN+rVV10.", "zero_point_term_to_add_eV": {"r²SCAN+rVV10": 0.02}}, {"quantity": "reverse barrier", "definition": "The energy of the saddle less that of the path's end.", "eV": {"r²SCAN+rVV10": 0.39, "HSE06-D3(BJ)": 0.33, "rev-vdW-DF2": 0.34, "RPBE": 0.14}, "agreement": "The slab's 3 methods with dispersion span 0.06 eV, or 15% of r²SCAN+rVV10's value.", "zero_point_term_to_add_eV": {"r²SCAN+rVV10": -0.01}}, {"quantity": "largest rise", "definition": "Each method's own largest rise from one state to a later one, between the reactants and the products, among the states that it calculated. In r²SCAN+rVV10 it's from the path's start to the saddle.", "eV": {"r²SCAN+rVV10": 1.21, "HSE06-D3(BJ)": 1.57, "rev-vdW-DF2": 1.14, "RPBE": 1.77}, "agreement": "The slab's 3 methods with dispersion span 0.43 eV, or 36% of r²SCAN+rVV10's value.", "zero_point_term_to_add_eV": {"r²SCAN+rVV10": 0.0}}, {"quantity": "adsorption energy", "definition": "The energy of the path's start less that of the reactants apart. It's negative where the gas binds, before it reacts. Only places near the reacting sites were searched.", "eV": {"r²SCAN+rVV10": -0.56, "HSE06-D3(BJ)": -0.6, "rev-vdW-DF2": -0.4, "RPBE": 0.54}, "agreement": "The slab's 3 methods with dispersion agree on the sign, and span 0.20 eV, or 36% of r²SCAN+rVV10's value. RPBE, without dispersion, has the opposite sign to r²SCAN+rVV10.", "zero_point_term_to_add_eV": {"r²SCAN+rVV10": 0.02}}, {"quantity": "reaction energy", "definition": "The energy of the path's end less that of the reactants apart. It's negative where the step releases energy. The product is the minimum in which this path ends, and may not be the lowest.", "eV": {"r²SCAN+rVV10": 0.25, "HSE06-D3(BJ)": 0.65, "rev-vdW-DF2": 0.39, "RPBE": 1.63}, "agreement": "The slab's 3 methods with dispersion agree on the sign, and span 0.40 eV, or 160% of r²SCAN+rVV10's value. RPBE, without dispersion, has the same sign as r²SCAN+rVV10.", "zero_point_term_to_add_eV": {"r²SCAN+rVV10": 0.03}}, {"quantity": "reaction energy to the lowest product found", "definition": "The energy of the same bond's splitting, to the lowest product of a separate search over sites and conformers, which a learned potential proposed and DFT relaxed. No path to that product was calculated. This case's series take this value. In it C129 is bonded to O128, Cl131, Cl133 and Cl132; Cl130 is bonded to W107.", "eV": {"r²SCAN+rVV10": -1.08, "HSE06-D3(BJ)": -0.71, "rev-vdW-DF2": -0.77, "RPBE": 0.82}, "agreement": "The slab's 3 methods with dispersion agree on the sign, and span 0.37 eV, or 34% of r²SCAN+rVV10's value. RPBE, without dispersion, has the opposite sign to r²SCAN+rVV10."}], "rate_constants": {"about": "log₁₀ of rates in s⁻¹ over one saddle at one site, by harmonic transition-state theory. Each takes its method's energies, and r²SCAN+rVV10's quantum vibrations of the atoms that the zero-point terms cover, with those under 50 cm⁻¹ raised to that. The spread is that of the methods with dispersion. It isn't the whole error, since tunnelling, other paths, anharmonic motion and the other atoms' entropy are left out. None is given where a barrier is too low for the theory, or from a molecule that the method binds by under 3kT. They haven't been checked against measurements, and aren't rates of growth or etching.", "tables": [{"of": "From the gas over the saddle. It's for a free site and an ideal gas at 1 Torr, and holds while adsorbed molecules mostly desorb again. None is given where they would mostly fill the site.", "rates": [{"celsius": 25, "log10_per_second": {"r²SCAN+rVV10": -10.3, "HSE06-D3(BJ)": -15.9, "rev-vdW-DF2": -11.9, "RPBE": -29.4}, "spread_in_decades": 5.6}, {"celsius": 250, "log10_per_second": {"r²SCAN+rVV10": -5.0, "HSE06-D3(BJ)": -8.2, "rev-vdW-DF2": -5.9, "RPBE": -15.9}, "spread_in_decades": 3.2}, {"celsius": 600, "log10_per_second": {"r²SCAN+rVV10": -2.1, "HSE06-D3(BJ)": -4.0, "rev-vdW-DF2": -2.6, "RPBE": -8.6}, "spread_in_decades": 1.9}]}, {"of": "From the path's start over the saddle. The molecule can desorb instead, so this doesn't rank gases by how readily they react.", "rates": [{"celsius": 25, "log10_per_second": {"r²SCAN+rVV10": -7.8, "HSE06-D3(BJ)": -13.9, "rev-vdW-DF2": -6.6, "RPBE": null}, "spread_in_decades": 7.3}, {"celsius": 250, "log10_per_second": {"r²SCAN+rVV10": 1.1, "HSE06-D3(BJ)": -2.4, "rev-vdW-DF2": 1.8, "RPBE": null}, "spread_in_decades": 4.2}, {"celsius": 600, "log10_per_second": {"r²SCAN+rVV10": 5.8, "HSE06-D3(BJ)": 3.7, "rev-vdW-DF2": 6.2, "RPBE": null}, "spread_in_decades": 2.5}]}, {"of": "Backwards from the path's end over the saddle.", "rates": [{"celsius": 25, "log10_per_second": {"r²SCAN+rVV10": 6.0, "HSE06-D3(BJ)": 7.2, "rev-vdW-DF2": 6.9, "RPBE": 10.3}, "spread_in_decades": 1.2}, {"celsius": 250, "log10_per_second": {"r²SCAN+rVV10": 8.9, "HSE06-D3(BJ)": 9.5, "rev-vdW-DF2": 9.4, "RPBE": 11.3}, "spread_in_decades": 0.6}, {"celsius": 600, "log10_per_second": {"r²SCAN+rVV10": 10.4, "HSE06-D3(BJ)": 10.8, "rev-vdW-DF2": 10.7, "RPBE": 11.9}, "spread_in_decades": 0.4}]}]}, "notes": ["The first search's path had its top at +0.65 eV from the reactants apart in r²SCAN+rVV10, and a saddle at which none of the step's bonds was clearly changing. So the search was repeated from another seed. That gave a path whose saddles and end reach +0.66 eV, and whose end, which may be no minimum or may have reacted further, lies at -0.76 eV. It was less sound or not clearly better, so this record gives the first. The first's end lies at +0.25 eV.", "HSE06-D3(BJ)'s values are less sure, since the program warned of the surface before the step, the path's start, the saddle and the path's end (dispersion reference change).", "D3's coefficients for W switch near these structures, by a step of about 0.15 eV for each such atom, so HSE06-D3(BJ)'s values, and any that build on them, are less sure."], "states": {"about": "All of these are r²SCAN+rVV10's, unless a key names another method. An atom's number is its place in the cell, and a bonded neighbour is any atom within about 1.3 times the sum of the covalent radii, which at a saddle can be a mere contact. Energies count from the surface before the step, with any arriving gas far away. An imaginary wavenumber is from DFT's curvature along a direction that the optimiser's model gave, so its size is a lower limit. A slab's gap and edges are those of the whole thin slab at its k-points, surface states and underside included, so they aren't the material's own. Those points omit Γ, so they can overstate even the slab's gap, and serve only to compare states. Where a molecule has no bound empty level, its LUMO is a state of its box. The dipole is the whole cell's, and is positive where its positive end is on top.", "in_order": [{"state": "the surface before the step", "is": "a minimum", "bonded_neighbours_Å": {"W107": "O95 1.73, O101 1.85, O121 1.87, O105 1.90, O123 1.92", "O125": "W118 1.69"}, "bader_charges_e": {"W107": 3.13, "O125": -0.79}, "gap_eV": {"r²SCAN+rVV10": 2.05, "HSE06-D3(BJ)": 2.95}, "band_edges_from_the_vacuum_eV": {"r²SCAN+rVV10": {"highest_filled": -8.37, "lowest_empty": -6.32}, "HSE06-D3(BJ)": {"highest_filled": -9.12, "lowest_empty": -6.17}}, "dipole_e_Å": -0.01}, {"state": "the arriving gas", "is": "a molecule of CCl₄", "lengths_Å": {"Cl130–C129": 1.77}, "bonded_neighbours_Å": {"C129": "Cl131 1.77, Cl132 1.77, Cl133 1.77, Cl130 1.77", "Cl130": "C129 1.77"}, "bader_charges_e": {"C129": 0.54, "Cl130": -0.13}, "homo_lumo_gap_eV": {"r²SCAN+rVV10": 5.31, "HSE06-D3(BJ)": 6.55}}, {"state": "the path's start", "is": "a minimum", "energy_eV": -0.56, "lengths_Å": {"Cl130–C129": 1.81, "W107–Cl130": 3.06, "O125–C129": 3.91}, "bonded_neighbours_Å": {"W107": "O95 1.73, O101 1.86, O121 1.88, O105 1.90, O123 1.92", "O125": "W118 1.69", "C129": "Cl133 1.76, Cl132 1.76, Cl131 1.76, Cl130 1.81", "Cl130": "C129 1.81"}, "bader_charges_e": {"W107": 3.12, "O125": -0.8, "C129": 0.53, "Cl130": -0.16, "sum over the atoms from the gas": 0.06}, "gap_eV": {"r²SCAN+rVV10": 2.03, "HSE06-D3(BJ)": 2.92}, "dipole_e_Å": 0.21}, {"state": "the saddle", "is": "a saddle", "energy_eV": 0.64, "lengths_Å": {"Cl130–C129": 3.31, "W107–Cl130": 2.57, "O125–C129": 3.25}, "imaginary_wavenumber_per_cm": 71, "bonded_neighbours_Å": {"W107": "O95 1.75, O101 1.86, O105 1.87, O123 1.93, O121 1.94, Cl130 2.57", "O125": "W118 1.70", "C129": "Cl132 1.63, Cl133 1.65, Cl131 1.66", "Cl130": "W107 2.57"}, "bader_charges_e": {"W107": 3.14, "O125": -0.86, "C129": 0.51, "Cl130": -0.59, "sum over the atoms from the gas": 0.2}, "gap_eV": {"r²SCAN+rVV10": 0.88, "HSE06-D3(BJ)": 1.54}, "dipole_e_Å": 1.28}, {"state": "the path's end", "is": "a minimum", "energy_eV": 0.25, "lengths_Å": {"Cl130–C129": 4.03, "W107–Cl130": 2.54, "O125–C129": 2.69}, "bonded_neighbours_Å": {"W107": "O95 1.76, O101 1.86, O121 1.87, O105 1.94, O123 1.94, Cl130 2.54", "O125": "W118 1.71", "C129": "Cl132 1.63, Cl133 1.66, Cl131 1.67", "Cl130": "W107 2.54"}, "bader_charges_e": {"W107": 3.14, "O125": -0.87, "C129": 0.49, "Cl130": -0.57, "sum over the atoms from the gas": 0.19}, "gap_eV": {"r²SCAN+rVV10": 1.13, "HSE06-D3(BJ)": 1.79}, "dipole_e_Å": 0.98}]}, "structures": {"about": "Positions in Å of the reacting groups and the atoms that hold them, with the vacuum along +z. The minima and saddles are r²SCAN+rVV10's. The slab is periodic in its plane, so two bonded atoms may be printed a cell apart.", "the path's start": "O95 9.04 6.17 17.78; O101 10.84 7.32 19.61; O105 10.58 4.72 19.65; W107 9.38 6.18 19.48; W118 12.10 8.70 20.17; O121 8.25 7.55 20.09; O123 8.04 4.96 20.11; O125 12.09 8.39 21.83; C129 9.00 6.77 23.59; Cl130 10.08 5.89 22.44; Cl131 9.55 6.38 25.22; Cl132 7.35 6.22 23.35; Cl133 9.15 8.50 23.31", "the saddle": "O95 9.14 6.13 17.79; O101 10.90 7.31 19.55; O105 10.62 4.63 19.55; W107 9.48 6.11 19.51; W118 12.05 8.74 20.16; O121 8.30 7.58 19.97; O123 8.00 4.97 20.00; O125 12.01 8.45 21.84; C129 9.58 8.70 23.99; Cl130 9.83 6.03 22.06; Cl131 11.02 8.56 24.81; Cl132 8.43 7.56 24.14; Cl133 9.37 9.96 22.95", "the path's end": "O95 9.15 6.12 17.79; O101 10.93 7.31 19.52; O105 10.59 4.65 19.62; W107 9.43 6.21 19.53; W118 12.13 8.69 20.13; O121 8.29 7.64 19.89; O123 8.00 4.98 20.01; O125 12.05 8.45 21.81; C129 10.56 9.89 23.52; Cl130 9.73 6.23 22.05; Cl131 11.46 9.32 24.80; Cl132 9.26 9.04 23.03; Cl133 10.99 11.34 22.83"}, "notes_on_the_results": {"doubts": ["The program warned of the lowest product in HSE06-D3(BJ) (dispersion reference change).", "At the saddle none of the step's own bonds is clearly forming or breaking: each is either well beyond a bond's length or little changed by the unstable mode, in which Cl132 moves most. So it's either a very loose saddle or that of another motion on the way, such as a group's turning. Values that rest on it are this path's, and a better path may lie lower."]}, "run_times": ["search for the step's paths with the learned potential PET-MAD and D3(BJ), 2 runs (133 atoms): 3,403 to 8,316 s each on 16 vCPUs (AMD EPYC, Intel Xeon).", "starts for a second search with the learned potential PET-MAD and D3(BJ), 2 runs (133 atoms): 525 to 546 s each on 8 vCPUs (AMD EPYC, Intel Xeon).", "searches for saddles and their ends with a learned potential, and not DFT, 2 runs (133 atoms): 56 to 91 s each on one shared H100.", "single points on a second search's paths with the learned potential PET-MAD and D3(BJ), 2 runs (133 atoms): 154 to 244 s each on 4 vCPUs (AMD EPYC).", "r²SCAN+rVV10 relaxation, with the learned potential PET-MAD choosing the steps, 13 runs (128 to 133 atoms): 140 to 499 s each on 16 vCPUs (AMD EPYC, AMD EPYC 9755, Intel Xeon, Intel Xeon 6975P-C).", "r²SCAN+rVV10 single point, with a search for lower electronic states, 21 runs (128 to 133 atoms): 253 to 915 s each on 16 vCPUs (AMD EPYC, AMD EPYC 9755, Intel Xeon, Intel Xeon 6975P-C, Intel Xeon Platinum 8488C).", "r²SCAN+rVV10 relaxation of a molecule in the DFT code, with the learned potential PET-MAD choosing the steps (5 atoms): 26 s on 8 vCPUs (AMD EPYC).", "r²SCAN+rVV10 single point of a molecule in the DFT code, with a search for lower electronic states (5 atoms): 29 s on 8 vCPUs (AMD EPYC).", "r²SCAN+rVV10 search for saddles and their ends in the DFT code, with the learned potential PET-MAD choosing the steps, 2 runs (133 atoms): 12,304 to 15,926 s each on 16 vCPUs (AMD EPYC, Intel Xeon).", "rev-vdW-DF2 single point, with a search for lower electronic states, 2 runs (128 to 133 atoms): 111 to 470 s each on 16 vCPUs (AMD EPYC, AMD EPYC 9755).", "RPBE single point, with a search for lower electronic states, 2 runs (128 to 133 atoms): 197 to 262 s each on 16 vCPUs (AMD EPYC 9755, Intel Xeon).", "HSE06-D3(BJ) single point, with a search for lower electronic states, 2 runs (128 to 133 atoms): 33 to 35 s each on one H100.", "ωB97M-V single point, with a search for lower electronic states (133 atoms): 100 s on one H100.", "rev-vdW-DF2 single point of a molecule in the DFT code, with a search for lower electronic states (5 atoms): 22 s on 8 vCPUs (AMD EPYC).", "RPBE single point of a molecule in the DFT code, with a search for lower electronic states (5 atoms): 11 s on 8 vCPUs (AMD EPYC).", "HSE06-D3(BJ) single point of a molecule in the DFT code, with a search for lower electronic states (5 atoms): 22 s on 8 vCPUs (AMD EPYC).", "rev-vdW-DF2 single points on 3 structures in the DFT code, with a search for lower electronic states (133 atoms): 978 s on 16 vCPUs (Intel Xeon 6975P-C).", "RPBE single points on 3 structures in the DFT code, with a search for lower electronic states (133 atoms): 1,380 s on 16 vCPUs (Intel Xeon).", "HSE06-D3(BJ) single points on 3 structures in the DFT code, with a search for lower electronic states (133 atoms): 107 s on one H100.", "r²SCAN+rVV10 force constants by finite differences in the DFT code, 8 runs (128 to 133 atoms): 1,283 to 4,116 s each on 16 vCPUs (AMD EPYC, Intel Xeon, Intel Xeon 6975P-C, Intel Xeon Platinum 8488C).", "r²SCAN+rVV10 force constants by finite differences in the DFT code (5 atoms): 99 s on 8 vCPUs (AMD EPYC).", "rev-vdW-DF2 single points on 4 structures in the DFT code, with a search for lower electronic states (133 atoms): 1,331 s on 16 vCPUs (Intel Xeon 6975P-C).", "RPBE single points on 4 structures in the DFT code, with a search for lower electronic states (133 atoms): 1,206 s on 16 vCPUs (Intel Xeon 6975P-C).", "HSE06-D3(BJ) single points on 4 structures in the DFT code, with a search for lower electronic states (133 atoms): 139 s on one H100."]}